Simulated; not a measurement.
{"formula": "CuScF5", "space_group": "C2/c", "property": "electric field gradients and quadrupole couplings", "method": {"name": "r²SCAN+U (U = 3 eV on Cu)", "program": "dft", "known_error": "In our tests on 74 crystals, none a known magnet or with a U, 83 quadrupole couplings lay typically 10% from the measured ones, but small ones can be far off, and in four salts with nearly degenerate d orbitals Fe's Mössbauer splittings were mostly 1.6 to 3 times too large."}, "notes": ["The gradients are for atoms at rest. Vzz is the tensor's principal value of largest size. A coupling is the size of eQVzz/h, for the isotope's tabulated quadrupole moment Q (Stone, IAEA, INDC(NDS)-0833, 2021). A site's number counts its element's sites in the structure's order.", "The gradients are those of the magnetic state, whose order, uneven filling of the orbitals or slight distortion can give a site a gradient or an asymmetry that the structure's symmetry forbids. Where it makes a site's atoms differ, the largest is given. An NQR line leaves out the hyperfine field of that order, which would split it.", "The remaining notes are on the crystal's structure and ground state.", "In our tests on five chlorides and bromides, the gap in r²SCAN with a U was up to 1.5 eV too narrow. We have tested no fluoride, whose gap may be several eV too narrow.", "r²SCAN+U can choose the wrong magnetic order, or give one to a crystal that really has none."], "caution": "The crystal's structure or ground state is in some doubt; see the notes after the results.", "values": {"sites": {"Cu": {"Vzz_1e21_V_per_m2": -22.1, "asymmetry": 0.34, "Vzz_axis": "at 89° to its shortest bond (to F)", "isotope": "63Cu", "quadrupole_coupling_size_MHz": 117, "highest_NQR_line_MHz": 59.9}, "Sc": {"Vzz_1e21_V_per_m2": -2.18, "asymmetry": 0.13, "isotope": "45Sc", "quadrupole_coupling_size_MHz": 11.6, "highest_NQR_line_MHz": 2.48}, "F1": {"Vzz_1e21_V_per_m2": -9.27, "asymmetry": 0.32}, "F2": {"Vzz_1e21_V_per_m2": -4.41, "asymmetry": 0.54}, "F3": {"Vzz_1e21_V_per_m2": 10.9, "asymmetry": 0.01}}}, "structure": {"cell": {"a": 8.271, "b": 6.876, "c": 6.804, "beta": 111.9}, "sites": [["Cu", "4a", 0, 0, 0], ["Sc", "4e", 0, 0.4458, 0.25], ["F", "4e", 0, 0.1321, 0.25], ["F", "8f", 0.0148, 0.3317, 0.9582], ["F", "8f", 0.2405, 0.0474, 0.6347]], "relaxed_in": "r²SCAN+U (U = 3 eV on Cu)", "starting_structure": "a calculated one from the Alexandria database"}, "ground_state": {"method": "r²SCAN+U", "program": "dft", "energy_above_hull_meV_per_atom": 31, "magnetic_order": "antiferromagnetic"}, "notes_on_the_results": {"notes": ["By Löwdin's projections, Cu's d orbitals hold 9.13 electrons, and dxy + dx²−y² − (dxz + dyz)/2 − dz² is −0.78, with z along the axis of Vzz. These counts move charge from anions to cations, so they compare only between sites with like neighbours, and to about 0.03 electron. A positive imbalance makes Vzz more positive, but uneven p orbitals, which aren't counted, often outweigh it.", "The remaining notes are on the crystal's structure and ground state.", "The electrons with a U may settle in several states, and this is the lowest that a search found in this cell."]}, "run_times": {"this_property": ["r²SCAN+U single point with electric field gradients (14 atoms, 243 k-points, spin-polarised): 41 s on 16 vCPUs (AMD EPYC).", "r²SCAN+U single point (14 atoms, 243 k-points, spin-polarised): 46 s on 16 vCPUs (AMD EPYC).", "Together these used 23 vCPU-minutes."]}}